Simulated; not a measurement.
{"formula": "AlPO4", "space_group": "P2/c", "property": "infrared spectrum", "method": {"name": "r²SCAN, from the harmonic vibrations at Γ and the Born charges", "program": "dft", "known_error": "In our tests of r²SCAN on 200 measured infrared and Raman lines of 41 crystals, half of the frequencies were within 1.6% and nine in ten within 7%, soft ones worst, but no intensity was compared with a measurement."}, "notes": ["By symmetry, the optical modes are 26Ag + 28Bg, seen in Raman spectra alone; and 25Au + 26Bu, seen in infrared spectra alone.", "Only a few kinds of bond are examined in naming a mode's motion, so it may also stretch others.", "The lines are at their harmonic, transverse frequencies. Stability away from Γ wasn't calculated. Intensities are areas, averaged over directions and for a mole of the formula as it's written. A relative one has the largest as 100, and is null where symmetry forbids the line. Brackets give the direction of the field that is absorbed. Only the main shares of the kinetic energy are given.", "The remaining notes are on the crystal's structure and ground state.", "The gap in r²SCAN is typically 20 to 30% too narrow, by our tests."], "caution": "Some of these results are doubtful; see the notes after them.", "structure": {"cell": {"a": 10.88, "b": 4.872, "c": 8.74, "beta": 90.26}, "sites": [["Al", "2e", 0, 0.0372, 0.25], ["Al", "4g", 0.3342, 0.2446, 0.9844], ["P", "2f", 0.5, 0.4623, 0.25], ["P", "4g", 0.1668, 0.2605, 0.5154], ["O", "4g", 0.0689, 0.2374, 0.3904], ["O", "4g", 0.1145, 0.1649, 0.6683], ["O", "4g", 0.205, 0.4395, 0.0307], ["O", "4g", 0.2809, 0.0916, 0.4731], ["O", "4g", 0.3977, 0.3546, 0.8127], ["O", "4g", 0.4473, 0.2777, 0.1247]], "relaxed_in": "r²SCAN", "starting_structure": "a measured one from the Crystallography Open Database"}, "values": {"infrared_active_lines": 51, "strongest_line_cm-1": 1109, "its_intensity_km_per_mol": 583, "total_intensity_km_per_mol": 4416, "highest_polar_longitudinal_frequency_cm-1": 1261, "lines": [{"frequency_cm-1": 62, "symmetry": "Bg", "relative_intensity": null, "raman_active": true, "kinetic_energy": "O 69%, P 16%"}, {"frequency_cm-1": 72, "symmetry": "Bu (⊥ b)", "relative_intensity": 0, "raman_active": false, "kinetic_energy": "O 70%, P 16%"}, {"frequency_cm-1": 77, "symmetry": "Ag", "relative_intensity": null, "raman_active": true, "kinetic_energy": "O 75%"}, {"frequency_cm-1": 96, "symmetry": "Bg", "relative_intensity": null, "raman_active": true, "kinetic_energy": "O 70%, P 21%", "motion": "shifts PO₄ groups"}, {"frequency_cm-1": 110, "symmetry": "Ag", "relative_intensity": null, "raman_active": true, "kinetic_energy": "O 73%"}, {"frequency_cm-1": 111, "symmetry": "Bu (⊥ b)", "relative_intensity": 0, "raman_active": false, "kinetic_energy": "O 58%, P 23%, Al 19%", "motion": "shifts PO₄ groups"}, {"frequency_cm-1": 111, "symmetry": "Bg", "relative_intensity": null, "raman_active": true, "kinetic_energy": "O 80%"}, {"frequency_cm-1": 116, "symmetry": "Ag", "relative_intensity": null, "raman_active": true, "kinetic_energy": "O 77%, P 19%", "motion": "shifts PO₄ groups"}, {"frequency_cm-1": 122, "symmetry": "Au (∥ b)", "relative_intensity": 0, "raman_active": false, "kinetic_energy": "O 63%, P 23%", "motion": "shifts PO₄ groups"}, {"frequency_cm-1": 128, "symmetry": "Bg", "relative_intensity": null, "raman_active": true, "kinetic_energy": "O 65%, Al 21%"}, {"frequency_cm-1": 132, "symmetry": "Bg", "relative_intensity": null, "raman_active": true, "kinetic_energy": "O 87%", "motion": "turns PO₄ groups"}, {"frequency_cm-1": 137, "symmetry": "Bu (⊥ b)", "relative_intensity": 0, "raman_active": false, "kinetic_energy": "O 90%", "motion": "turns PO₄ groups"}, {"frequency_cm-1": 141, "symmetry": "Ag", "relative_intensity": null, "raman_active": true, "kinetic_energy": "O 73%, Al 17%"}, {"frequency_cm-1": 154, "symmetry": "Bg", "relative_intensity": null, "raman_active": true, "kinetic_energy": "O 74%"}, {"frequency_cm-1": 160, "symmetry": "Au (∥ b)", "relative_intensity": 0, "raman_active": false, "kinetic_energy": "O 79%"}, {"frequency_cm-1": 160, "symmetry": "Bu (⊥ b)", "relative_intensity": 1, "raman_active": false, "kinetic_energy": "O 80%", "motion": "turns PO₄ groups"}, {"frequency_cm-1": 178, "symmetry": "Au (∥ b)", "relative_intensity": 0, "raman_active": false, "kinetic_energy": "O 77%, P 21%", "motion": "shifts PO₄ groups"}, {"frequency_cm-1": 180, "symmetry": "Ag", "relative_intensity": null, "raman_active": true, "kinetic_energy": "O 75%, P 23%", "motion": "shifts PO₄ groups"}, {"frequency_cm-1": 189, "symmetry": "Bg", "relative_intensity": null, "raman_active": true, "kinetic_energy": "O 82%", "motion": "turns PO₄ groups"}, {"frequency_cm-1": 196, "symmetry": "Ag", "relative_intensity": null, "raman_active": true, "kinetic_energy": "O 76%, P 19%"}, {"frequency_cm-1": 196, "symmetry": "Bu (⊥ b)", "relative_intensity": 1, "raman_active": false, "kinetic_energy": "O 81%", "motion": "turns PO₄ groups"}, {"frequency_cm-1": 209, "symmetry": "Au (∥ b)", "relative_intensity": 0, "raman_active": false, "kinetic_energy": "O 83%", "motion": "turns PO₄ groups"}, {"frequency_cm-1": 217, "symmetry": "Au (∥ b)", "relative_intensity": 0, "raman_active": false, "kinetic_energy": "O 84%", "motion": "turns PO₄ groups"}, {"frequency_cm-1": 223, "symmetry": "Ag", "relative_intensity": null, "raman_active": true, "kinetic_energy": "O 69%, Al 21%"}, {"frequency_cm-1": 226, "symmetry": "Bu (⊥ b)", "relative_intensity": 0, "raman_active": false, "kinetic_energy": "O 86%", "motion": "turns PO₄ groups"}, {"frequency_cm-1": 234, "symmetry": "Bg", "relative_intensity": null, "raman_active": true, "kinetic_energy": "O 56%, P 23%, Al 21%"}, {"frequency_cm-1": 239, "symmetry": "Bg", "relative_intensity": null, "raman_active": true, "kinetic_energy": "O 63%, Al 21%, P 16%"}, {"frequency_cm-1": 246, "symmetry": "Au (∥ b)", "relative_intensity": 1, "raman_active": false, "kinetic_energy": "O 83%", "motion": "turns PO₄ groups"}, {"frequency_cm-1": 256, "symmetry": "Bu (⊥ b)", "relative_intensity": 6, "raman_active": false, "kinetic_energy": "O 87%", "motion": "turns PO₄ groups"}, {"frequency_cm-1": 266, "symmetry": "Au (∥ b)", "relative_intensity": 0, "raman_active": false, "kinetic_energy": "O 83%"}, {"frequency_cm-1": 289, "symmetry": "Ag", "relative_intensity": null, "raman_active": true, "kinetic_energy": "O 71%, Al 27%"}, {"frequency_cm-1": 317, "symmetry": "Bu (⊥ b)", "relative_intensity": 2, "raman_active": false, "kinetic_energy": "O 66%, Al 31%"}, {"frequency_cm-1": 338, "symmetry": "Au (∥ b)", "relative_intensity": 2, "raman_active": false, "kinetic_energy": "O 62%, Al 34%", "motion": "bends PO₄ groups"}, {"frequency_cm-1": 344, "symmetry": "Ag", "relative_intensity": null, "raman_active": true, "kinetic_energy": "O 59%, Al 39%"}, {"frequency_cm-1": 353, "symmetry": "Au (∥ b)", "relative_intensity": 2, "raman_active": false, "kinetic_energy": "O 64%, Al 33%", "motion": "bends PO₄ groups"}, {"frequency_cm-1": 358, "symmetry": "Ag", "relative_intensity": null, "raman_active": true, "kinetic_energy": "O 66%, Al 32%", "motion": "bends PO₄ groups"}, {"frequency_cm-1": 359, "symmetry": "Bg", "relative_intensity": null, "raman_active": true, "kinetic_energy": "O 70%, P 15%"}, {"frequency_cm-1": 363, "symmetry": "Bu (⊥ b)", "relative_intensity": 4, "raman_active": false, "kinetic_energy": "O 84%, Al 15%", "motion": "bends PO₄ groups"}, {"frequency_cm-1": 378, "symmetry": "Bg", "relative_intensity": null, "raman_active": true, "kinetic_energy": "O 49%, Al 49%"}, {"frequency_cm-1": 387, "symmetry": "Bg", "relative_intensity": null, "raman_active": true, "kinetic_energy": "O 64%, Al 23%"}, {"frequency_cm-1": 392, "symmetry": "Bu (⊥ b)", "relative_intensity": 12, "raman_active": false, "kinetic_energy": "O 67%, Al 24%"}, {"frequency_cm-1": 405, "symmetry": "Au (∥ b)", "relative_intensity": 0, "raman_active": false, "kinetic_energy": "O 95%", "motion": "bends PO₄ groups"}, {"frequency_cm-1": 417, "symmetry": "Au (∥ b)", "relative_intensity": 0, "raman_active": false, "kinetic_energy": "O 93%", "motion": "bends PO₄ groups"}, {"frequency_cm-1": 428, "symmetry": "Bg", "relative_intensity": null, "raman_active": true, "kinetic_energy": "O 72%, Al 20%", "motion": "bends PO₄ groups"}, {"frequency_cm-1": 428, "symmetry": "Ag", "relative_intensity": null, "raman_active": true, "kinetic_energy": "O 73%, Al 22%", "motion": "bends PO₄ groups"}, {"frequency_cm-1": 429, "symmetry": "Bu (⊥ b)", "relative_intensity": 9, "raman_active": false, "kinetic_energy": "O 69%, Al 23%", "motion": "bends PO₄ groups"}, {"frequency_cm-1": 438, "symmetry": "Au (∥ b)", "relative_intensity": 3, "raman_active": false, "kinetic_energy": "O 77%, Al 15%", "motion": "bends PO₄ groups"}, {"frequency_cm-1": 440, "symmetry": "Ag", "relative_intensity": null, "raman_active": true, "kinetic_energy": "O 91%", "motion": "bends PO₄ groups"}, {"frequency_cm-1": 442, "symmetry": "Ag", "relative_intensity": null, "raman_active": true, "kinetic_energy": "O 89%", "motion": "bends PO₄ groups"}, {"frequency_cm-1": 445, "symmetry": "Bg", "relative_intensity": null, "raman_active": true, "kinetic_energy": "O 87%", "motion": "bends PO₄ groups"}, {"frequency_cm-1": 453, "symmetry": "Bu (⊥ b)", "relative_intensity": 42, "raman_active": false, "kinetic_energy": "O 69%, Al 21%", "motion": "bends PO₄ groups"}, {"frequency_cm-1": 466, "symmetry": "Bu (⊥ b)", "relative_intensity": 19, "raman_active": false, "kinetic_energy": "O 69%, Al 24%", "motion": "bends PO₄ groups"}, {"frequency_cm-1": 469, "symmetry": "Bg", "relative_intensity": null, "raman_active": true, "kinetic_energy": "O 74%, Al 26%"}, {"frequency_cm-1": 472, "symmetry": "Ag", "relative_intensity": null, "raman_active": true, "kinetic_energy": "O 91%", "motion": "bends PO₄ groups"}, {"frequency_cm-1": 480, "symmetry": "Au (∥ b)", "relative_intensity": 11, "raman_active": false, "kinetic_energy": "O 55%, Al 36%"}, {"frequency_cm-1": 483, "symmetry": "Ag", "relative_intensity": null, "raman_active": true, "kinetic_energy": "O 66%, Al 25%"}, {"frequency_cm-1": 491, "symmetry": "Bg", "relative_intensity": null, "raman_active": true, "kinetic_energy": "O 71%, Al 17%", "motion": "bends PO₄ groups"}, {"frequency_cm-1": 500, "symmetry": "Bu (⊥ b)", "relative_intensity": 20, "raman_active": false, "kinetic_energy": "O 76%", "motion": "bends PO₄ groups"}, {"frequency_cm-1": 533, "symmetry": "Au (∥ b)", "relative_intensity": 46, "raman_active": false, "kinetic_energy": "O 71%, Al 24%", "motion": "bends PO₄ groups"}, {"frequency_cm-1": 538, "symmetry": "Bg", "relative_intensity": null, "raman_active": true, "kinetic_energy": "O 71%, Al 23%", "motion": "bends PO₄ groups"}, {"frequency_cm-1": 554, "symmetry": "Ag", "relative_intensity": null, "raman_active": true, "kinetic_energy": "O 56%, Al 28%, P 16%", "motion": "bends PO₄ groups"}, {"frequency_cm-1": 564, "symmetry": "Bu (⊥ b)", "relative_intensity": 1, "raman_active": false, "kinetic_energy": "O 55%, Al 34%"}, {"frequency_cm-1": 573, "symmetry": "Au (∥ b)", "relative_intensity": 0, "raman_active": false, "kinetic_energy": "Al 49%, O 45%"}, {"frequency_cm-1": 639, "symmetry": "Au (∥ b)", "relative_intensity": 0, "raman_active": false, "kinetic_energy": "O 46%, P 38%, Al 16%", "motion": "bends PO₄ groups"}, {"frequency_cm-1": 647, "symmetry": "Ag", "relative_intensity": null, "raman_active": true, "kinetic_energy": "Al 38%, O 34%, P 28%"}, {"frequency_cm-1": 647, "symmetry": "Au (∥ b)", "relative_intensity": 0, "raman_active": false, "kinetic_energy": "O 49%, P 33%, Al 19%", "motion": "bends PO₄ groups"}, {"frequency_cm-1": 648, "symmetry": "Bu (⊥ b)", "relative_intensity": 2, "raman_active": false, "kinetic_energy": "Al 38%, P 34%, O 28%"}, {"frequency_cm-1": 649, "symmetry": "Bg", "relative_intensity": null, "raman_active": true, "kinetic_energy": "Al 39%, P 33%, O 28%"}, {"frequency_cm-1": 684, "symmetry": "Bu (⊥ b)", "relative_intensity": 20, "raman_active": false, "kinetic_energy": "Al 42%, P 31%, O 27%", "motion": "stretches Al–O"}, {"frequency_cm-1": 706, "symmetry": "Bg", "relative_intensity": null, "raman_active": true, "kinetic_energy": "Al 46%, O 28%, P 26%", "motion": "stretches Al–O"}, {"frequency_cm-1": 709, "symmetry": "Bu (⊥ b)", "relative_intensity": 12, "raman_active": false, "kinetic_energy": "Al 37%, O 35%, P 28%", "motion": "stretches Al–O"}, {"frequency_cm-1": 713, "symmetry": "Ag", "relative_intensity": null, "raman_active": true, "kinetic_energy": "O 37%, P 32%, Al 31%", "motion": "bends PO₄ groups"}, {"frequency_cm-1": 724, "symmetry": "Au (∥ b)", "relative_intensity": 4, "raman_active": false, "kinetic_energy": "O 44%, Al 31%, P 25%", "motion": "bends PO₄ groups"}, {"frequency_cm-1": 728, "symmetry": "Bg", "relative_intensity": null, "raman_active": true, "kinetic_energy": "Al 36%, O 36%, P 28%", "motion": "stretches Al–O"}, {"frequency_cm-1": 728, "symmetry": "Bu (⊥ b)", "relative_intensity": 6, "raman_active": false, "kinetic_energy": "Al 36%, P 32%, O 32%", "motion": "stretches Al–O"}, {"frequency_cm-1": 736, "symmetry": "Ag", "relative_intensity": null, "raman_active": true, "kinetic_energy": "O 41%, P 30%, Al 29%", "motion": "bends PO₄ groups"}, {"frequency_cm-1": 739, "symmetry": "Bu (⊥ b)", "relative_intensity": 2, "raman_active": false, "kinetic_energy": "O 39%, Al 33%, P 29%", "motion": "bends PO₄ groups"}, {"frequency_cm-1": 748, "symmetry": "Au (∥ b)", "relative_intensity": 0, "raman_active": false, "kinetic_energy": "O 37%, Al 32%, P 31%", "motion": "bends PO₄ groups"}, {"frequency_cm-1": 748, "symmetry": "Ag", "relative_intensity": null, "raman_active": true, "kinetic_energy": "O 45%, Al 30%, P 25%", "motion": "bends PO₄ groups"}, {"frequency_cm-1": 749, "symmetry": "Bg", "relative_intensity": null, "raman_active": true, "kinetic_energy": "O 41%, Al 31%, P 28%", "motion": "bends PO₄ groups"}, {"frequency_cm-1": 764, "symmetry": "Bg", "relative_intensity": null, "raman_active": true, "kinetic_energy": "Al 37%, O 37%, P 26%", "motion": "stretches Al–O"}, {"frequency_cm-1": 1085, "symmetry": "Bu (⊥ b)", "relative_intensity": 69, "raman_active": false, "kinetic_energy": "O 70%, P 29%", "motion": "stretches P–O antisymmetrically"}, {"frequency_cm-1": 1085, "symmetry": "Au (∥ b)", "relative_intensity": 95, "raman_active": false, "kinetic_energy": "O 71%, P 28%", "motion": "stretches P–O antisymmetrically"}, {"frequency_cm-1": 1087, "symmetry": "Bg", "relative_intensity": null, "raman_active": true, "kinetic_energy": "O 68%, P 31%", "motion": "stretches P–O antisymmetrically"}, {"frequency_cm-1": 1092, "symmetry": "Ag", "relative_intensity": null, "raman_active": true, "kinetic_energy": "O 71%, P 28%", "motion": "stretches P–O antisymmetrically"}, {"frequency_cm-1": 1097, "symmetry": "Bu (⊥ b)", "relative_intensity": 81, "raman_active": false, "kinetic_energy": "O 68%, P 32%", "motion": "stretches P–O antisymmetrically"}, {"frequency_cm-1": 1104, "symmetry": "Ag", "relative_intensity": null, "raman_active": true, "kinetic_energy": "O 76%, P 23%", "motion": "stretches P–O antisymmetrically"}, {"frequency_cm-1": 1104, "symmetry": "Bg", "relative_intensity": null, "raman_active": true, "kinetic_energy": "O 67%, P 33%", "motion": "stretches P–O antisymmetrically"}, {"frequency_cm-1": 1104, "symmetry": "Bu (⊥ b)", "relative_intensity": 73, "raman_active": false, "kinetic_energy": "O 68%, P 31%", "motion": "stretches P–O antisymmetrically"}, {"frequency_cm-1": 1108, "symmetry": "Au (∥ b)", "relative_intensity": 7, "raman_active": false, "kinetic_energy": "O 70%, P 28%", "motion": "stretches P–O antisymmetrically"}, {"frequency_cm-1": 1109, "symmetry": "Ag", "relative_intensity": null, "raman_active": true, "kinetic_energy": "O 73%, P 26%", "motion": "stretches P–O antisymmetrically"}, {"frequency_cm-1": 1109, "symmetry": "Bu (⊥ b)", "relative_intensity": 100, "raman_active": false, "kinetic_energy": "O 70%, P 28%", "motion": "stretches P–O antisymmetrically"}, {"frequency_cm-1": 1113, "symmetry": "Bg", "relative_intensity": null, "raman_active": true, "kinetic_energy": "O 66%, P 33%", "motion": "stretches P–O antisymmetrically"}, {"frequency_cm-1": 1116, "symmetry": "Ag", "relative_intensity": null, "raman_active": true, "kinetic_energy": "O 86%", "motion": "stretches P–O"}, {"frequency_cm-1": 1123, "symmetry": "Bg", "relative_intensity": null, "raman_active": true, "kinetic_energy": "O 67%, P 32%", "motion": "stretches P–O antisymmetrically"}, {"frequency_cm-1": 1127, "symmetry": "Au (∥ b)", "relative_intensity": 0, "raman_active": false, "kinetic_energy": "O 90%", "motion": "stretches P–O"}, {"frequency_cm-1": 1132, "symmetry": "Bg", "relative_intensity": null, "raman_active": true, "kinetic_energy": "O 92%", "motion": "stretches P–O symmetrically"}, {"frequency_cm-1": 1133, "symmetry": "Ag", "relative_intensity": null, "raman_active": true, "kinetic_energy": "O 92%", "motion": "stretches P–O symmetrically"}, {"frequency_cm-1": 1133, "symmetry": "Bu (⊥ b)", "relative_intensity": 39, "raman_active": false, "kinetic_energy": "O 88%", "motion": "stretches P–O"}, {"frequency_cm-1": 1138, "symmetry": "Au (∥ b)", "relative_intensity": 9, "raman_active": false, "kinetic_energy": "O 88%", "motion": "stretches P–O"}, {"frequency_cm-1": 1186, "symmetry": "Au (∥ b)", "relative_intensity": 49, "raman_active": false, "kinetic_energy": "O 70%, P 29%", "motion": "stretches P–O antisymmetrically"}, {"frequency_cm-1": 1216, "symmetry": "Bg", "relative_intensity": null, "raman_active": true, "kinetic_energy": "O 66%, P 34%", "motion": "stretches P–O antisymmetrically"}, {"frequency_cm-1": 1226, "symmetry": "Ag", "relative_intensity": null, "raman_active": true, "kinetic_energy": "O 66%, P 33%", "motion": "stretches P–O antisymmetrically"}, {"frequency_cm-1": 1229, "symmetry": "Bu (⊥ b)", "relative_intensity": 0, "raman_active": false, "kinetic_energy": "O 66%, P 32%", "motion": "stretches P–O antisymmetrically"}, {"frequency_cm-1": 1243, "symmetry": "Au (∥ b)", "relative_intensity": 0, "raman_active": false, "kinetic_energy": "O 68%, P 32%", "motion": "stretches P–O antisymmetrically"}]}, "ground_state": {"method": "r²SCAN", "program": "dft", "energy_above_hull_meV_per_atom": 0, "magnetic_order": "none"}, "notes_on_the_results": {"notes": ["The second strongest line, at 1085 cm⁻¹, is 95% as strong as the strongest, so a small error could make them change places.", "The Born charges, as means over directions and each element's atoms, are 2.89 for Al, 3.54 for P and −1.61 for O. A line's dipole needn't follow from the mean Born charges, since their principal values run from −2.73 to −0.97 for O."]}, "run_times": {"this_property": ["r²SCAN DFPT Γ-point phonons, permittivity and Born charges with their ground state (36 atoms, 24 k-points, further k-points of its own for the field's response): 68 s on 16 vCPUs (AMD EPYC)."]}}